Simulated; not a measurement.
{"formula": "La5AcN6", "space_group": "C2/m", "property": "refractive index and optical absorption", "method": {"name": "r²SCAN by independent particles, moved to HSE06's gap, without excitons, local fields, phonons or spin–orbit coupling", "program": "dft", "known_error": "In our tests on 54 crystals with direct gaps over 1.2 eV, it missed the refractive index measured below the gap by 3% on average, while Abbe numbers were about a quarter too high, and absorption near the edge was often only half the measured."}, "notes": ["Coordinates of k are in the reciprocal axes of the conventional cell.", "The remaining notes are on the crystal's structure and ground state.", "With spin–orbit coupling a gap in r²SCAN is usually too narrow, so it needn't be nearer the real one than the gap without."], "caution": "Some of these results are doubtful; see the notes after them.", "structure": {"cell": {"a": 6.546, "b": 11.34, "c": 6.542, "beta": 109.46}, "sites": [["La", "2a", 0, 0, 0], ["La", "4g", 0, 0.331, 0], ["La", "4h", 0, 0.1661, 0.5], ["Ac", "2d", 0, 0.5, 0.5], ["N", "4i", 0.242, 0, 0.7519], ["N", "8j", 0.2448, 0.1706, 0.2469]], "relaxed_in": "r²SCAN", "starting_structure": "a calculated one from the Alexandria database"}, "values": {"refractive_index_at_long_wavelengths": 3.09, "electronic_permittivity": 9.58, "refractive_index_at_589_nm": 2.64, "refractive_index_at_589_nm_by_polarisation": {"nearly perpendicular to the bc plane": 2.63, "along b": 2.64, "at 3° from c": 2.65}, "birefringence_at_long_wavelengths": 0.014, "birefringence_at_589_nm": 0.011, "abbe_number": null, "onset_of_direct_absorption_at_1_per_μm_eV": 0.94, "onset_above_band_gap_eV": 0.22, "onset_of_direct_absorption_at_10_per_μm_eV": 1.1, "direct_absorption_at_589_nm_per_μm": 17, "efficiency_of_an_ideal_solar_cell_0.5_μm_thick_by_direct_absorption_percent": 20.8}, "ground_state": {"method": "r²SCAN", "program": "dft", "energy_above_hull_meV_per_atom": 17, "magnetic_order": "none"}, "notes_on_the_results": {"notes": ["Every transition is moved up by 0.57 eV, which makes the least direct gap 0.72 eV, as in HSE06. That is also its band gap.", "The transition across r²SCAN's least direct gap, at the zone-boundary point k = (0, 1, 0), is forbidden or nearly so: its Kane energy 2|p|²/m is under 0.01 eV. The first transition at that point whose mean Kane energy is 1 eV or more lies 0.24 eV higher.", "The polarisations' onsets lie close together: their spread, from where one reaches 1 per μm to where all do, is 0.03 eV.", "Up to 8 eV, the mean ε₂, smoothed by 0.1 eV, has peaks of 6.2 at 1.2 eV and 6.9 at 6.2 eV.", "Light of 589 nm lies above the direct gap, so the index there is the real part of a complex one, which we haven't tested and which can change fast with the wavelength. The mean index doesn't rise from 656 nm to 486, where it is 2.71 and 2.54, so it has no Abbe number.", "Sunlight (AM1.5G) offers 59.6 mA/cm² above the band gap of 0.72 eV, of which a film 500 nm thick on a mirror, with no reflection at its front, absorbs 51.3. With only the radiative loss of a perfect absorber with that gap, a film's efficiency would be 20.8%. That is as uncertain as the absorption near the edge.", "The shift exceeds the gap that it corrects, so the strength of the absorption near the edge is uncertain. r²SCAN misplaces the f levels of La, so the transitions from or to them are unreliable.", "Spin–orbit coupling, which is left out, narrows the least direct gap by 0.16 eV, and may move the onsets by as much.", "The onsets share the error of HSE06's gap. In our tests on 27 semiconductors to which it gave under 1 eV, HSE06 missed the measured gap by 0.2 eV on average.", "The remaining notes are on the crystal's structure and ground state.", "In r²SCAN, a gap as narrow as this crystal's is often half the real one, or less."]}, "run_times": {"this_property": ["HSE06 single point with band energies, 2 runs (12 atoms, 4×4×4 k-mesh): 29 s (bands at 1 k-point) and 53 s (bands at 5 k-points) on 16 vCPUs (Intel Xeon).", "r²SCAN single point with independent-particle optics, 2 runs (12 atoms, 135 k-points): 54 s (1 k-point for the optics, 87 empty bands) and 67 min (117 empty bands, k·p interpolation between the k-points) on 4 vCPUs (Intel Xeon).", "Together these used 4.9 vCPU-hours."]}}